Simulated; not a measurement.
{"material": "amorphous SiO₂/largely crystalline HfO₂ with an oxide layer of 75% Eu and 25% U", "family": "dipole layers between amorphous silica and largely crystalline hafnia", "design": {"dopant": "Eu", "codopant": "U", "share": 25}, "added_cations_1e14_per_cm2": {"Eu": 5.44, "U": 1.81}, "method": "Learned potentials made this structure. NEP89 quenched the two films, and PET-MAD relaxed them, and then, with every mass set to 25 u, melted the middle of the stack at 5000 K, held it at 3200 K for 4.5 ps, cooled it to 1400 K in 9 ps and then to 100 K, and relaxed it. r²SCAN in VASP at 420 eV (PAW, Γ point, dipole correction) then relaxed it for up to 12 steps, towards 0.12 eV/Å. Atoms tagged 0 stayed where the potentials put them, and those tagged 2 moved as one body. A threshold shift is the vacuum step of a blank, which is the same stack with a layer of HfO₂, less this stack's. The learned potential is poor for open 4f shells, so it melted Y in place of Eu, and only the DFT relaxation tells the two apart. There Eu is trivalent, with its 4f electrons held in the core, so their levels are left out of the gap. Our DFT code has no PAW file of Eu, Gd or Yb with 4f in the core, so VASP calculated these cells. The undoped ones are our DFT code's.", "check_against_measurements": "This method missed its check: for six elements, differences between mean shifts were 0.32 V off, where 0.25 was allowed and predicting no change gives 0.44. That supports a large change's direction, and not its size. The other quantities are unchecked. No measured shift was compared for Eu. No measured shift was compared for U.", "limits": "There is no silicon channel, gate metal or fixed charge, and the layer was put at the interface by hand. The potentials have no explicit long-range electrostatics. PET-MAD's energies favour large dipoles more than r²SCAN's do, so it probably exaggerates differences between layers. The slab's free faces can set its gap. The melt's height is fixed by an assumed volume for each oxide, which the added thickness mostly repeats.", "note": "This is one small glass. Its step scatters from glass to glass by 0.6 to 1.2 V, depending on the layer, so only the mean of many is a prediction. A state's shares are of its weight inside VASP's PAW spheres, and another division would give other shares.", "zero_of_the_shifts": "The blank only adds HfO₂ to HfO₂, which should shift nothing, yet its vacuum step lies 0.26 ± 0.05 V from that of the stack with no layer, for an unknown cause. So the zero of these shifts is unsure by about that much, and those from the blank were mostly more negative than the measured ones.", "threshold_shift_of_all_cells_V": {"mean": -0.337, "standard_error": 0.071, "cells": 123, "mean_from_the_stack_with_no_layer": -0.099}, "r2SCAN": {"vacuum_step_hafnia_less_silica_eV": -2.332, "slab_gap_eV": 1.557, "highest_filled_state_shares": {"O": 0.92, "Si": 0.01, "Hf": 0.01, "Eu": 0.06, "U": 0.01}, "lowest_empty_state_shares": {"O": 0.05, "Si": 0.0, "Hf": 0.01, "Eu": 0.01, "U": 0.93}, "threshold_shift_V": 0.388, "largest_force_left_eV_per_angstrom": 0.346, "dopants": {"Eu": {"effective_coordination_number": 5.3, "oxygen_bond_angstrom": 2.307, "share_of_its_oxygens_on_Si": 0.48, "share_of_its_oxygens_on_Hf": 0.36}, "U": {"effective_coordination_number": 4.66, "oxygen_bond_angstrom": 2.04, "share_of_its_oxygens_on_Si": 0.09, "share_of_its_oxygens_on_Hf": 0.64}}, "Si_O_Si_bridges": 42, "oxygens_on_one_Si": 12, "O_O_bonds": 0}, "structure_from_the_learned_potentials": {"cell_angstrom": [10.5, 10.5, 30.0], "elements": "O O O O O Si Si O Si Si Si Si O O O O O O Si O O O Si O Si Si O Si Si O O O O O O Si O O O O Si O O O O Si Si Si O O O Si Si Si O O O O O O O Si O O O Si O O Si Si O O Hf Hf O Hf Hf O Hf O O O O O Hf O O O O Hf O O Hf Hf Hf Hf Hf O Hf O O Hf Hf O O O O O O O O Hf O O Hf O Hf O O O O O Hf O O Hf O O O O O Hf O O O O Hf O Hf O O O Hf O Eu O Eu O O O U O Eu O O Eu O O Eu O O O U Eu O O O", "tags": "11100010101011010011110001001100010111001110101101010011110111000111000021212112221112111112212111112221211122222222222121111112212221112112122211111111111111111111111", "positions_angstrom": [[7.239, 0.795, 9.912], [1.123, 8.039, 9.687], [10.172, 8.855, 12.877], [3.056, 2.138, 5.531], [9.836, 2.84, 7.823], [6.588, 8.017, 8.78], [8.767, 9.431, 12.352], [6.633, 6.939, 7.576], [2.723, 8.225, 9.588], [5.746, 5.693, 7.088], [8.748, 4.015, 12.119], [9.728, 3.36, 6.269], [9.114, 9.885, 10.818], [3.634, 2.624, 13.047], [7.892, 8.933, 8.626], [5.715, 1.285, 12.17], [4.562, 0.267, 6.698], [6.863, 2.815, 7.763], [7.946, 6.886, 11.134], [10.069, 3.768, 11.223], [7.785, 2.723, 11.784], [6.65, 7.183, 10.172], [1.737, 2.535, 6.364], [1.404, 1.349, 7.44], [3.181, 6.99, 6.944], [0.369, 6.631, 10.061], [0.522, 5.616, 8.772], [4.098, 9.515, 7.564], [0.892, 0.71, 15.718], [4.883, 1.107, 14.846], [2.936, 9.624, 8.716], [5.341, 8.984, 8.454], [10.031, 4.957, 6.394], [1.061, 1.913, 12.441], [1.696, 6.51, 6.542], [0.85, 2.753, 11.033], [3.459, 8.008, 11.05], [2.181, 8.72, 13.244], [3.284, 7.019, 8.578], [5.412, 4.876, 8.449], [5.084, 1.988, 13.492], [0.48, 1.643, 9.933], [7.938, 5.386, 11.781], [1.871, 3.975, 7.133], [5.556, 4.992, 17.041], [6.883, 3.196, 6.169], [0.77, 8.54, 13.95], [2.088, 2.431, 13.583], [3.531, 8.483, 6.442], [2.186, 3.543, 10.717], [0.426, 2.668, 5.408], [3.606, 8.099, 12.731], [5.512, 3.273, 8.564], [0.095, 1.511, 8.396], [9.29, 6.936, 10.239], [7.866, 8.06, 12.248], [1.064, 6.128, 11.414], [0.528, 7.116, 14.728], [6.562, 4.777, 6.039], [8.229, 0.108, 13.295], [9.307, 4.531, 16.845], [8.433, 10.258, 9.411], [9.449, 0.382, 8.298], [4.343, 6.039, 6.363], [8.344, 2.953, 5.561], [6.646, 1.873, 10.971], [5.67, 2.86, 10.112], [3.706, 6.576, 13.389], [0.892, 5.282, 7.234], [4.426, 1.811, 6.322], [4.299, 2.592, 7.745], [5.72, 2.302, 5.473], [7.366, 1.695, 24.162], [0.513, 2.939, 20.456], [2.113, 0.552, 24.581], [0.364, 7.948, 20.467], [3.865, 1.702, 24.161], [5.6, 9.357, 20.901], [9.083, 10.396, 18.944], [2.11, 5.805, 24.589], [0.363, 2.955, 22.582], [9.113, 8.245, 24.53], [3.902, 6.806, 18.686], [7.349, 4.294, 19.0], [3.989, 2.826, 20.382], [5.618, 0.551, 24.584], [5.924, 10.037, 17.204], [0.455, 6.736, 18.766], [5.575, 1.614, 20.756], [7.265, 2.885, 20.471], [0.012, 1.238, 19.501], [0.361, 5.48, 22.774], [3.861, 6.955, 24.159], [1.916, 0.135, 19.127], [9.114, 9.613, 23.052], [5.515, 5.458, 19.061], [7.263, 7.88, 20.527], [3.803, 4.254, 18.957], [7.28, 8.404, 17.144], [0.46, 4.218, 18.944], [9.111, 5.803, 24.592], [0.362, 1.698, 24.162], [5.614, 9.616, 23.056], [7.653, 1.301, 19.303], [5.613, 5.807, 24.588], [1.994, 9.377, 20.902], [7.083, 2.285, 16.5], [2.155, 4.152, 20.932], [7.366, 0.23, 22.764], [5.612, 2.993, 24.536], [9.114, 2.99, 24.544], [2.112, 9.619, 23.052], [2.11, 8.246, 24.525], [0.362, 8.206, 22.572], [7.364, 6.952, 24.161], [0.362, 0.233, 22.766], [9.113, 4.362, 23.069], [7.372, 2.953, 22.583], [5.609, 8.248, 24.531], [4.731, 9.029, 13.336], [3.864, 8.207, 22.572], [2.334, 1.697, 20.285], [2.152, 5.476, 18.992], [2.154, 6.865, 20.572], [0.64, 9.633, 15.206], [5.678, 0.212, 19.135], [4.738, 1.9, 18.386], [7.368, 8.202, 22.574], [3.862, 5.479, 22.776], [3.776, 9.736, 19.081], [3.866, 0.233, 22.768], [5.613, 4.367, 23.066], [2.115, 2.993, 24.536], [1.882, 5.728, 16.874], [9.133, 3.7, 20.915], [5.616, 4.179, 20.864], [0.361, 6.954, 24.158], [5.537, 6.83, 20.673], [3.848, 8.093, 20.387], [9.112, 0.546, 24.582], [9.169, 9.312, 20.859], [7.365, 5.479, 22.775], [2.11, 4.366, 23.065], [3.865, 2.955, 22.579], [3.997, 6.293, 15.952], [8.795, 9.809, 17.1], [0.192, 4.962, 15.134], [3.745, 3.617, 15.871], [7.04, 6.852, 18.588], [1.692, 4.002, 13.877], [9.079, 5.558, 18.452], [9.055, 7.116, 17.058], [0.933, 7.93, 16.859], [1.584, 0.495, 17.179], [2.995, 8.205, 16.194], [8.266, 1.91, 14.47], [7.314, 9.252, 19.094], [6.111, 3.083, 14.141], [2.715, 5.07, 12.071], [2.072, 1.36, 14.783], [9.128, 3.921, 13.709], [0.439, 9.209, 18.839], [5.341, 2.895, 16.38], [4.59, 9.495, 15.45], [5.868, 7.706, 15.918], [10.115, 1.656, 15.566], [9.011, 6.711, 20.349]]}, "structure_after_r2SCAN": {"cell_angstrom": [10.5, 10.5, 30.0], "elements": "O O O O O Si Si O Si Si Si Si O O O O O O Si O O O Si O Si Si O Si Si O O O O O O Si O O O O Si O O O O Si Si Si O O O Si Si Si O O O O O O O Si O O O Si O O Si Si O O Hf Hf O Hf Hf O Hf O O O O O Hf O O O O Hf O O Hf Hf Hf Hf Hf O Hf O O Hf Hf O O O O O O O O Hf O O Hf O Hf O O O O O Hf O O Hf O O O O O Hf O O O O Hf O Hf O O O Hf O Eu O Eu O O O U O Eu O O Eu O O Eu O O O U Eu O O O", "tags": "11100010101011010011110001001100010111001110101101010011110111000111000021212112221112111112212111112221211122222222222121111112212221112112122211111111111111111111111", "positions_angstrom": [[7.175, 0.837, 9.716], [1.117, 8.067, 9.662], [10.42, 9.018, 12.559], [3.056, 2.138, 5.531], [9.836, 2.84, 7.823], [6.588, 8.017, 8.78], [8.877, 9.406, 12.328], [6.633, 6.939, 7.576], [2.714, 8.227, 9.546], [5.746, 5.693, 7.088], [8.777, 3.98, 11.974], [9.728, 3.36, 6.269], [8.948, 9.968, 10.816], [3.778, 2.572, 12.807], [7.892, 8.933, 8.626], [5.843, 1.162, 12.064], [4.562, 0.267, 6.698], [6.863, 2.815, 7.763], [7.98, 6.871, 11.129], [10.092, 3.82, 11.055], [7.854, 2.676, 11.624], [6.662, 7.234, 10.214], [1.737, 2.535, 6.364], [1.404, 1.349, 7.44], [3.181, 6.99, 6.944], [0.368, 6.65, 10.028], [0.522, 5.616, 8.772], [4.098, 9.515, 7.564], [1.162, 0.683, 15.548], [4.883, 1.021, 14.678], [2.936, 9.624, 8.716], [5.341, 8.984, 8.454], [10.031, 4.957, 6.394], [1.11, 2.036, 12.364], [1.696, 6.51, 6.542], [0.876, 2.803, 10.926], [3.573, 7.861, 10.905], [2.478, 8.818, 12.982], [3.284, 7.019, 8.578], [5.412, 4.876, 8.449], [5.169, 1.9, 13.334], [0.477, 1.612, 9.931], [7.926, 5.346, 11.713], [1.871, 3.975, 7.133], [5.922, 4.735, 16.658], [6.883, 3.196, 6.169], [1.029, 8.635, 13.608], [2.242, 2.591, 13.391], [3.531, 8.483, 6.442], [2.212, 3.545, 10.511], [0.426, 2.668, 5.408], [3.856, 8.078, 12.541], [5.512, 3.273, 8.564], [0.095, 1.511, 8.396], [9.292, 6.933, 10.196], [8.07, 7.972, 12.316], [1.116, 6.147, 11.356], [0.741, 7.199, 14.322], [6.562, 4.777, 6.039], [8.359, -0.041, 13.414], [9.608, 4.07, 16.587], [8.387, 10.284, 9.356], [9.449, 0.382, 8.298], [4.343, 6.039, 6.363], [8.344, 2.953, 5.561], [6.673, 1.856, 10.857], [5.646, 2.892, 10.122], [3.916, 6.565, 13.21], [0.892, 5.282, 7.234], [4.426, 1.811, 6.322], [4.299, 2.592, 7.745], [5.72, 2.302, 5.473], [7.782, 1.308, 23.727], [0.929, 2.603, 20.047], [2.529, 0.164, 24.147], [0.786, 7.603, 20.074], [4.281, 1.315, 23.727], [6.022, 9.009, 20.485], [9.523, 10.052, 18.608], [2.526, 5.418, 24.155], [0.778, 2.568, 22.148], [9.529, 7.858, 24.096], [4.298, 6.449, 18.277], [7.691, 3.947, 18.603], [4.36, 2.479, 19.949], [6.033, 0.164, 24.15], [6.474, 9.762, 16.848], [0.762, 6.429, 18.397], [5.994, 1.293, 20.308], [7.668, 2.536, 20.048], [0.414, 0.911, 19.152], [0.776, 5.093, 22.34], [4.276, 6.568, 23.724], [2.418, -0.163, 18.79], [9.529, 9.226, 22.618], [5.904, 5.139, 18.669], [7.675, 7.532, 20.111], [4.21, 3.895, 18.48], [7.711, 8.038, 16.755], [0.874, 3.899, 18.534], [9.526, 5.416, 24.157], [0.778, 1.311, 23.728], [6.03, 9.229, 22.622], [8.074, 0.938, 18.924], [6.028, 5.42, 24.154], [2.462, 9.004, 20.518], [7.121, 2.071, 16.407], [2.581, 3.802, 20.499], [7.781, -0.157, 22.329], [6.028, 2.606, 24.102], [9.529, 2.603, 24.11], [2.528, 9.232, 22.618], [2.525, 7.859, 24.09], [0.778, 7.819, 22.137], [7.779, 6.565, 23.727], [0.778, -0.154, 22.332], [9.528, 3.975, 22.635], [7.788, 2.566, 22.148], [6.025, 7.86, 24.096], [5.069, 8.948, 13.038], [4.279, 7.82, 22.138], [2.705, 1.343, 20.025], [2.521, 5.184, 18.493], [2.543, 6.514, 20.108], [0.993, 9.682, 14.881], [6.091, -0.141, 18.772], [4.81, 1.394, 18.1], [7.783, 7.815, 22.14], [4.278, 5.092, 22.341], [4.213, 9.322, 18.678], [4.282, -0.154, 22.334], [6.028, 3.98, 22.632], [2.53, 2.606, 24.102], [2.132, 5.562, 16.502], [9.538, 3.381, 20.463], [5.989, 3.823, 20.443], [0.777, 6.567, 23.724], [5.947, 6.495, 20.244], [4.245, 7.722, 19.973], [9.527, 0.159, 24.148], [9.572, 8.959, 20.451], [7.78, 5.092, 22.34], [2.526, 3.979, 22.631], [4.28, 2.568, 22.145], [4.254, 6.074, 15.535], [9.413, 9.226, 16.816], [0.295, 5.063, 14.791], [3.85, 3.576, 15.606], [7.495, 6.491, 18.19], [1.949, 4.189, 13.568], [9.472, 5.165, 18.125], [9.451, 6.558, 16.511], [1.149, 7.862, 16.504], [1.992, 0.319, 16.908], [3.292, 8.049, 15.899], [8.458, 1.854, 14.482], [7.741, 8.897, 18.694], [6.196, 2.972, 14.03], [2.992, 5.208, 11.6], [2.155, 1.622, 14.666], [9.223, 3.864, 13.546], [0.918, 8.945, 18.557], [5.378, 2.733, 16.206], [4.954, 9.314, 15.217], [6.235, 7.434, 15.61], [10.248, 1.409, 15.653], [9.398, 6.358, 19.979]]}, "run_times": ["melt and quench of 2 cells with the learned potential PET-MAD, 64 runs (167 atoms): 3,577 to 6,317 s each on 4 vCPUs (AMD EPYC, Intel Xeon).", "r²SCAN relaxation in VASP, 128 runs (167 atoms): 1,064 to 16,756 s each on 16 vCPUs (AMD EPYC, Intel Xeon).", "HSE06 single point in VASP, 4 runs (167 atoms): 1,799 to 2,546 s each on 16 vCPUs (AMD EPYC)."]}